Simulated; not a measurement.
{"film": "amorphous Ga–Zn oxide (Ga:Zn = 1:1)", "defect": "one added H", "method": "Plane-wave PAW DFT in VASP 6.6.1, with the potentials In_d, Ga_d_GW, Zn, O and H, at 450 eV, in a periodic amorphous cell of about 72 metal atoms, made self-consistent at the one k-point (¼, ¼, ¼). Each run begins with a rough one in PBEsol, which in a charged cell gives a BRMIX warning, as it starts from neutral atoms. Every run is a single point at a structure that r²SCAN relaxed in our DFT code, in a cell that a learned potential had quenched. A defect's structure is a minimum from a search about one site. It needn't be the lowest there, nor its charge the stable one. The cell has one defect for about 100 O, and a uniform background cancels any charge. Its O are matched to the perfect film's by the least movement, which also names any vacant site, and a distance from the defect is from the nearest of that site and its H. The O K edge is the absorption of X-rays by one O's 1s electron, in the dipole approximation, as the mean of three polarisations. The cell is made self-consistent, without spin, with a whole 1s electron or half of one taken from that O and from the cell, in the meta-GGA r²SCAN or LAK. With that density held, the empty levels are found at four special k-points. A line's energy is its level, plus the cost in total energy of the whole hole in the same functional, plus one constant for each method, which puts crystalline ZnO's highest peak at 537.6 eV, the median of seven published spectra, which span 1.1 eV. Lines are Gaussians, 1 eV wide at half height, and there are no vibrations or excitations of a second electron. Everything is for 528 to 548 eV. The edge is where the cross-section first reaches 0.25 Mb, the mean energy is weighted by it, and a peak is a maximum that stands out by 3% of the highest. An initial-state shift is the depth of r²SCAN's 1s level with no hole, less the mean in the perfect cell. For that, the levels of the half of the atoms that lie furthest from the defect are aligned with the perfect cell's. The O is the hydroxyl's, or at a vacancy the one within 4 Å whose level the vacancy changes most, up or down. It's compared with the O at the same site of the perfect film. A film's spectrum would be the mean over all its O. The initial-state shifts aren't corrected for the charged defect's periodic images or background. In, Ga and Zn count as bonded to O within 2.65, 2.35 and 2.5 Å, and to H within 2.45, 2.2 and 2.25, and H to O within 1.3.", "film's_making": "The film is modelled by 8 cubic, periodic and stoichiometric cells of 162 atoms, with no surface and no hydrogen of their own. A learned potential cooled each from a melt, at 10 K/ps from 1,900 to 700 K, at no pressure. r²SCAN relaxed the cells to zero pressure, though a cube keeps a shear stress of about 1 GPa, and aged them: it put a vacancy (neutral, and +2) or a proton at each O, or a hydride beside each metal atom, relaxed, undid that and relaxed again, and kept any form that was over 0.04 eV lower with no O–O or metal–metal bond. A wider search can still find lower ones. A sputtered or ALD film isn't made so, and its structure may differ.", "known_errors": "At three sites in r²SCAN with a whole hole, a 3×3×3 mesh in place of the four k-points changed the cross-section by 1% on average, and moved the edge and peaks by at most 0.1 eV, though a faint peak can come or go. No larger cell was tried, and no second code has repeated a spectrum.", "lab_check": "Six measured peaks of crystalline β-Ga₂O₃, In₂O₃ and Mg(OH)₂ were compared with our nearest ones. On the scale that we had fixed beforehand, from the highest peaks of ZnO and MgO, r²SCAN's with a whole hole were 1.0 eV off on average, or 30% of the peaks' spacing, which misses our bar of 15%. That matched different peaks of MgO, so after seeing the spectra we set the scale here on ZnO alone. On it the miss is 0.5 eV (15%) with a whole hole in either functional, which is no fresh test. Half a hole does as well on the oxides, but gives no separate first peak in the hydroxide. The heights weren't checked, and we found no measured spectrum of a film like these or of a defect.", "series": "O K edges: added H atoms in amorphous Ga–Zn oxide (Ga:Zn = 1:1)", "cell": {"name": "cell 3, site 128", "atoms_with_no_defect": "Ga36 Zn36 O90", "side_Å": 12.71, "film's_density_g/cm³": 5.17}, "charge": "+1", "hydrogen_is": "a hydroxyl", "atoms_within_4_Å_of_the_defect_or_described_below,_by_their_numbers_in_this_cell,_xyz_in_Å": "H 162: 0.00 0.00 0.00; O 124: 0.97 -0.07 0.10; O 101: -0.87 0.37 -1.60; Ga 33: 0.53 -0.72 -2.23; Ga 4: 1.68 1.53 0.82; Zn 52: 1.32 -2.03 0.42; Zn 66: -0.92 2.20 -0.99; O 103: -0.32 -2.30 1.28; O 128: 0.06 2.62 0.64; Zn 54: -0.41 -1.01 2.69; O 118: 0.40 0.75 2.85; O 112: 1.29 -2.22 -1.54; O 131: 2.59 2.13 -0.74; Zn 37: -0.68 2.37 2.52; O 150: 3.11 0.54 1.62; Zn 55: -2.19 -0.02 -2.91; O 80: -2.33 -2.66 -1.00; O 153: 1.61 0.38 -3.30; Ga 24: -1.70 -3.32 0.63; Ga 26: 2.11 1.97 -2.50; O 84: -0.83 -1.72 -3.35; O 136: -2.50 2.07 2.16; O 135: 0.49 2.92 -2.58", "O": "atom 124", "is": "a hydroxyl's O", "neighbours_(and_how_many_O_each_metal_has)": "Ga at 1.90 Å (5 O), Zn at 2.02 Å (4 O); H at 0.973 Å", "from_the_defect_Å": 0.97, "in_the_perfect_film": "Ga at 1.84 Å (5 O), Ga at 1.88 Å (4 O), Zn at 1.96 Å (4 O)", "moved_from_there_Å": 0.36, "initial-state_shift_in_r²SCAN_eV": 0.48, "of_which_the_change_from_the_perfect_film_eV": 1.32, "absorption_in_the_perfect_film": {"cross-section_in_Mb_at_every_0.5_eV_from_528_eV": {"r²SCAN, whole hole": "0.00 0.00 0.00 0.00 0.00 0.00 0.02 0.09 0.23 0.40 0.57 0.67 0.69 0.69 0.67 0.62 0.62 0.73 0.81 0.89 0.98 0.93 0.79 0.67 0.60 0.64 0.68 0.73 0.73 0.64 0.56 0.49 0.42 0.37 0.33 0.32 0.34 0.34 0.36 0.36 0.33", "r²SCAN, half a hole": "0.00 0.00 0.00 0.00 0.01 0.02 0.07 0.15 0.25 0.37 0.47 0.56 0.65 0.69 0.65 0.59 0.60 0.73 0.87 0.96 1.05 1.05 0.93 0.77 0.71 0.72 0.77 0.93 1.00 0.93 0.80 0.67 0.56 0.47 0.43 0.43 0.41 0.42 0.43 0.40 0.38", "LAK, whole hole": "0.00 0.00 0.00 0.00 0.00 0.01 0.04 0.12 0.26 0.41 0.55 0.62 0.64 0.67 0.68 0.63 0.65 0.75 0.78 0.82 0.90 0.89 0.78 0.64 0.56 0.59 0.64 0.71 0.71 0.64 0.56 0.48 0.42 0.36 0.32 0.31 0.33 0.34 0.36 0.35 0.33"}, "peaks_in_eV_(and_Mb)": {"r²SCAN, whole hole": "533.9 (0.69), 538.1 (0.99), 541.7 (0.75), 547.2 (0.36)", "r²SCAN, half a hole": "534.5 (0.69), 538.2 (1.07), 541.9 (1.00)", "LAK, whole hole": "534.8 (0.68), 538.2 (0.91), 541.7 (0.73), 547.1 (0.36)"}, "edge_eV": {"r²SCAN, whole hole": 532.05, "r²SCAN, half a hole": 531.99, "LAK, whole hole": 531.96}, "mean_energy_eV": {"r²SCAN, whole hole": 539.15, "r²SCAN, half a hole": 539.58, "LAK, whole hole": 539.13}}, "absorption_with_the_defect": {"cross-section_in_Mb_at_every_0.5_eV_from_528_eV": {"r²SCAN, whole hole": "0.00 0.00 0.00 0.00 0.00 0.00 0.00 0.00 0.00 0.02 0.07 0.17 0.35 0.58 0.89 1.20 1.27 1.02 0.75 0.70 0.77 0.80 0.87 0.99 0.94 0.83 0.83 0.82 0.79 0.74 0.63 0.55 0.49 0.48 0.46 0.41 0.36 0.34 0.33 0.33 0.36", "r²SCAN, half a hole": "0.00 0.00 0.00 0.00 0.00 0.00 0.00 0.00 0.01 0.03 0.09 0.17 0.27 0.40 0.56 0.75 0.93 0.91 0.75 0.73 0.76 0.77 0.86 1.00 1.04 1.03 1.03 1.01 1.04 1.03 0.96 0.85 0.74 0.70 0.61 0.52 0.46 0.43 0.41 0.41 0.44", "LAK, whole hole": "0.00 0.00 0.00 0.00 0.00 0.00 0.00 0.00 0.01 0.03 0.08 0.19 0.38 0.64 0.93 1.15 1.13 0.91 0.71 0.69 0.78 0.79 0.84 0.93 0.88 0.80 0.81 0.78 0.74 0.72 0.63 0.54 0.50 0.49 0.47 0.42 0.37 0.33 0.32 0.33 0.36"}, "peaks_in_eV_(and_Mb)": {"r²SCAN, whole hole": "535.8 (1.28), 539.6 (0.99)", "r²SCAN, half a hole": "536.2 (0.95), 539.9 (1.05), 542.1 (1.05)", "LAK, whole hole": "535.7 (1.18), 539.5 (0.94)"}, "edge_eV": {"r²SCAN, whole hole": 533.75, "r²SCAN, half a hole": 533.91, "LAK, whole hole": 533.68}, "mean_energy_eV": {"r²SCAN, whole hole": 539.78, "r²SCAN, half a hole": 540.55, "LAK, whole hole": 539.78}}, "change_from_the_perfect_film_eV": {"edge": {"r²SCAN, whole hole": 1.7, "r²SCAN, half a hole": 1.93, "LAK, whole hole": 1.73}, "mean energy": {"r²SCAN, whole hole": 0.63, "r²SCAN, half a hole": 0.97, "LAK, whole hole": 0.65}}, "run_times": ["r²SCAN ground state, with core levels and field gradients, in VASP, 2 runs (162 to 163 atoms): 385 to 829 s each on 16 vCPUs (Intel Xeon).", "r²SCAN single point with a core hole, and its absorption at that density, in VASP, 2 runs (162 to 163 atoms): 1,600 to 1,876 s each on 16 vCPUs (AMD EPYC).", "r²SCAN single point with half a core hole, and its absorption at that density, in VASP, 2 runs (162 to 163 atoms): 1,571 to 2,213 s each on 16 vCPUs (AMD EPYC, Intel Xeon).", "LAK single point with a core hole, and its absorption at that density, in VASP, 2 runs (162 to 163 atoms): 1,554 to 1,616 s each on 16 vCPUs (Intel Xeon).", "LAK ground state, with core levels and field gradients, in VASP, 2 runs (162 to 163 atoms): 455 to 584 s each on 16 vCPUs (Intel Xeon)."]}